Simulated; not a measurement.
{"formula": "Cd2Ta2O7", "space_group": "Fd-3m", "property": "Bader charges", "method": {"name": "r²SCAN, with Bader's analysis of the density", "program": "our DFT code", "known_error": "In our tests on over 100 crystals, our DFT code's and VASP's mean charges of an element differed by 0.01 e in the median, and by about 0.3 e at most, in perchlorates, where our DFT code's match a calculation with all the electrons."}, "notes": ["Sites are numbered by element in the order of the structure's list, and are given only where an element's atoms differ by 0.05 e or more.", "A Bader charge is not an oxidation state: in a salt it's usually smaller, and in an alloy it also counts how the atoms share the space.", "Our own script averages the atoms' charges, and gives any maximum of the density on a bond between two like atoms of a non-metal or metalloid to those atoms.", "The values leave out spin–orbit coupling.", "The remaining notes are on the crystal's structure and ground state.", "The gap in r²SCAN is typically 20 to 30% too narrow, by our tests."], "structure": {"origin_choice": 2, "cell": {"a": 10.391}, "sites": [["Cd", "16c", 0, 0, 0], ["Ta", "16d", 0.5, 0.5, 0.5], ["O", "8a", 0.125, 0.125, 0.125], ["O", "48f", 0.4321, 0.125, 0.125]], "relaxed_in": "r²SCAN", "starting_structure": "a measured one from the Crystallography Open Database"}, "values": {"mean_charges_e": {"Cd": 1.36, "Ta": 3.08, "O": -1.27}, "charges_of_unlike_sites_e": {"O1": -1.17, "O2": -1.29}, "mean_basin_volumes_Å3": {"Cd": 15.2, "Ta": 8.8, "O": 13.2}}, "ground_state": {"method": "r²SCAN", "program": "our DFT code", "energy_above_hull_meV_per_atom": 0, "magnetic_order": "none"}, "run_times": {"this_property": ["Our DFT code, r²SCAN single point with Bader charges (22 atoms, 5×5×5 k-mesh): 21 s on 4 vCPUs (AMD EPYC)."]}}